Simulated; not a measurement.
{"material": "amorphous Al₇₅Sr₂₅ oxide", "nominal_atomic_percent": {"Al": 31.58, "O": 57.89, "Sr": 10.53}, "how_its_cells_were_made": "The learned potential PET-MAD-S 1.6 cooled 6 melts of about 101 atoms (starting temperature 3300 to 3900 K) at 73 to 87 K/ps, with its pressure corrected to DFT's, to 45% of their starting temperature, and then to 300 K in a few ps. VASP, in r²SCAN+rVV10 without spin, then relaxed each glass's atoms and volume at 0 K. Springs kept the hot anions from pairing. So fast a quench leaves more disorder than a real glass has, and the composition may really crystallise or unmix.", "cell": "Number 4 of 6. One cell's values scatter about the glass's.", "atoms_in_the_cell": {"Al": 32, "O": 59, "Sr": 11}, "structure": {"method": "A learned potential's quench, last relaxed in r²SCAN+rVV10 by our DFT code.", "cubic_cell_side_angstrom": 11.093, "positions_angstrom": {"Al": [[2.02, 2.65, 6.95], [4.68, 6.41, 5.74], [4.64, 7.98, 3.17], [4.97, 10.92, 2.77], [5.04, 3.25, 5.94], [2.19, 10.03, 2.95], [10.49, 1.85, 0.47], [11.09, 3.48, 3.42], [0.49, 0.74, 5.18], [10.47, 4.93, 9.26], [8.9, 0.26, 6.17], [9.38, 7.56, 7.79], [6.77, 7.36, 9.76], [3.05, 4.32, 4.37], [10.03, 3.15, 6.87], [9.76, 6.56, 3.61], [4.4, 6.69, 8.78], [5.31, 9.75, 9.48], [8.47, 10.11, 8.87], [6.33, 0.78, 7.95], [8.65, 2.09, 9.54], [4.4, 4.99, 1.62], [2.11, 5.63, 10.54], [1.11, 8.71, 0.21], [1.76, 2.74, 9.93], [10.33, 9.77, 1.72], [10.82, 8.77, 5.59], [3.24, 0.01, 0.09], [9.45, 7.25, 0.31], [8.38, 4.53, 4.41], [6.06, 1.05, 5.04], [5.96, 3.0, 2.74]], "O": [[5.73, 2.66, 4.46], [11.03, 7.56, 4.3], [9.87, 6.73, 1.91], [8.68, 3.86, 5.98], [5.02, 10.7, 8.07], [4.9, 10.71, 10.85], [1.57, 4.17, 3.53], [0.97, 9.24, 1.96], [3.15, 5.92, 4.97], [9.81, 9.07, 8.58], [6.0, 1.2, 2.31], [7.06, 9.44, 9.63], [3.27, 3.2, 5.74], [9.62, 5.77, 10.49], [1.16, 8.8, 6.58], [5.84, 4.01, 1.2], [10.42, 0.34, 1.33], [9.27, 8.16, 6.15], [4.26, 6.62, 2.15], [1.55, 7.05, 0.27], [4.15, 3.87, 3.02], [11.09, 2.89, 1.77], [10.32, 10.53, 5.39], [1.56, 0.99, 6.58], [5.64, 9.31, 2.53], [0.36, 1.76, 10.1], [7.72, 10.84, 7.41], [7.69, 0.44, 4.91], [10.45, 6.15, 7.97], [8.89, 2.56, 0.13], [5.77, 5.7, 9.41], [6.92, 2.07, 9.03], [0.94, 4.39, 9.99], [7.68, 7.43, 0.19], [5.69, 1.78, 6.67], [9.85, 1.42, 7.01], [7.68, 3.5, 3.14], [3.18, 4.61, 0.42], [9.46, 3.53, 8.64], [10.04, 4.79, 3.76], [10.73, 2.1, 4.43], [1.59, 0.17, 3.95], [2.91, 1.76, 11.0], [4.85, 11.02, 4.53], [0.61, 3.7, 6.84], [5.49, 4.89, 6.25], [7.77, 7.13, 8.34], [5.03, 8.05, 9.7], [2.79, 2.79, 8.52], [2.02, 10.0, 10.53], [4.21, 7.31, 7.15], [10.38, 8.78, 0.17], [5.42, 7.55, 4.67], [3.09, 8.72, 3.63], [3.34, 10.97, 1.93], [8.11, 6.28, 4.18], [8.88, 9.65, 2.63], [9.11, 0.4, 9.66], [2.84, 6.06, 9.04]], "Sr": [[3.41, 9.72, 6.15], [7.52, 8.7, 4.53], [8.25, 4.73, 1.11], [4.89, 3.23, 10.08], [7.22, 9.88, 0.87], [2.35, 2.18, 2.22], [0.39, 10.89, 8.58], [7.42, 4.86, 7.79], [8.81, 1.23, 2.94], [1.56, 6.35, 6.93], [1.67, 6.75, 2.78]]}}, "density": {"method": "The volume that VASP's r²SCAN+rVV10 gave after the learned potential's quench.", "known_error": "It was 4% from the measured density (root mean square) in 45 oxide glasses and dense films.", "g_per_cm3": 3.37}, "thermal_conductivity": {"method": "Calculated by the harmonic theory of Allen and Feldman, in r²SCAN+rVV10 without spin, by our plane-wave PAW DFT code. That relaxed the cell's atoms again at its volume, to 0.003 eV/Å, and found its force constants by perturbation theory, at 500 eV and Γ. They were interpolated to 4×4×4 wavevectors, with the long-ranged forces of the Born charges. A mode's diffusivity sums its couplings to the others by the heat flux, and we gave that sum's delta function a Gaussian's standard deviation of 1.2 meV, which is four spacings of the lower half of the modes. The modes have Bose–Einstein statistics, and the structure is frozen at every temperature. Anharmonicity, the long free paths of sound waves, any electrons' heat and a film's interfaces are left out.", "known_error": "It usually reads low, and it failed its check on films. For about 55 bulk oxide glasses at room temperature, it gave a median 0.8 of the measured value, and 0.65 to 1.1 for eight in ten. About a quarter of those were measured as diffusivities, which we multiplied by our own heat capacities. For 19 oxide and nitride films the median was 0.8 too, but that range was 0.5 to 1.6, and it predicted the changes between one laboratory's films no better than assuming none. In–Zn and In–Ga–Zn oxides read 0.45 to 0.75, and no oxide of Hf or Zr could be checked. Other temperatures are nearly unchecked, and the cold values can be much lower still, as Si₃N₄'s was at 100 K.", "at_300_k_w_per_m_k": 0.972, "along_x_y_and_z_at_300_k_w_per_m_k": [0.907, 1.08, 0.931], "by_temperature_w_per_m_k": {"100 K": 0.459, "150 K": 0.658, "200 K": 0.799, "250 K": 0.9, "300 K": 0.972, "400 K": 1.07, "500 K": 1.12, "600 K": 1.15}}, "dielectric_response": {"method": "Perturbation theory in r²SCAN+rVV10 by our DFT code, on a shifted 2×2×2 mesh, with the ions' part from the harmonic modes at Γ. One soft mode can dominate that part in a cell.", "known_error": "These weren't themselves checked against measurements. In 356 oxide cells both constants were a median 2% above those of a method in VASP, whose static constant erred by about 25% against measured oxides. That one was 1.6 to 1.8 times too high for five of nine films with much La or Zr, and only 0.4 to 0.6 of the four highest measured constants, those of Nb₂O₅, SrTa₂O₆, LaLuO₃ and a bismuth borate.", "electronic_dielectric_constant": 2.76, "static_dielectric_constant": 9.82, "mean_born_charges_e": {"Al": 2.56, "O": -1.84, "Sr": 2.42}}, "run_times": ["r²SCAN+rVV10 relaxation, perturbation theory with a field and Allen–Feldman sums in our DFT code (102 atoms): 583 s on 16 vCPUs (AMD EPYC)."]}